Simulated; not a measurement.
{"film": "amorphous Ga₂O₃", "defect": "an oxygen vacancy", "method": "Plane-wave PAW DFT in VASP 6.6.1, with the potentials In_d, Ga_d_GW, Zn, O and H, at 450 eV, in a periodic amorphous cell of about 72 metal atoms, made self-consistent at the one k-point (¼, ¼, ¼). Each run begins with a rough one in PBEsol, which in a charged cell gives a BRMIX warning, as it starts from neutral atoms. Every run is a single point at a structure that r²SCAN relaxed in our DFT code, in a cell that a learned potential had quenched. A defect's structure is a minimum from a search about one site. It needn't be the lowest there, nor its charge the stable one. The cell has one defect for about 100 O, and a uniform background cancels any charge. Its O are matched to the perfect film's by the least movement, which also names any vacant site, and a distance from the defect is from the nearest of that site and its H. The O K edge is the absorption of X-rays by one O's 1s electron, in the dipole approximation, as the mean of three polarisations. The cell is made self-consistent, without spin, with a whole 1s electron or half of one taken from that O and from the cell, in the meta-GGA r²SCAN or LAK. With that density held, the empty levels are found at four special k-points. A line's energy is its level, plus the cost in total energy of the whole hole in the same functional, plus one constant for each method, which puts crystalline ZnO's highest peak at 537.6 eV, the median of seven published spectra, which span 1.1 eV. Lines are Gaussians, 1 eV wide at half height, and there are no vibrations or excitations of a second electron. Everything is for 528 to 548 eV. The edge is where the cross-section first reaches 0.25 Mb, the mean energy is weighted by it, and a peak is a maximum that stands out by 3% of the highest. An initial-state shift is the depth of r²SCAN's 1s level with no hole, less the mean in the perfect cell. For that, the levels of the half of the atoms that lie furthest from the defect are aligned with the perfect cell's. The O is the hydroxyl's, or at a vacancy the one within 4 Å whose level the vacancy changes most, up or down. It's compared with the O at the same site of the perfect film. A film's spectrum would be the mean over all its O. The initial-state shifts aren't corrected for the charged defect's periodic images or background. In, Ga and Zn count as bonded to O within 2.65, 2.35 and 2.5 Å, and to H within 2.45, 2.2 and 2.25, and H to O within 1.3.", "film's_making": "The film is modelled by 8 cubic, periodic and stoichiometric cells of 180 atoms, with no surface and no hydrogen of their own. A learned potential cooled each from a melt, at 10 K/ps from 1,900 to 700 K, at no pressure. r²SCAN relaxed the cells to zero pressure, though a cube keeps a shear stress of about 1 GPa, and aged them: it put a vacancy (neutral, and +2) or a proton at each O, or a hydride beside each metal atom, relaxed, undid that and relaxed again, and kept any form that was over 0.04 eV lower with no O–O or metal–metal bond. A wider search can still find lower ones. A sputtered or ALD film isn't made so, and its structure may differ.", "known_errors": "At three sites in r²SCAN with a whole hole, a 3×3×3 mesh in place of the four k-points changed the cross-section by 1% on average, and moved the edge and peaks by at most 0.1 eV, though a faint peak can come or go. No larger cell was tried, and no second code has repeated a spectrum.", "lab_check": "Six measured peaks of crystalline β-Ga₂O₃, In₂O₃ and Mg(OH)₂ were compared with our nearest ones. On the scale that we had fixed beforehand, from the highest peaks of ZnO and MgO, r²SCAN's with a whole hole were 1.0 eV off on average, or 30% of the peaks' spacing, which misses our bar of 15%. That matched different peaks of MgO, so after seeing the spectra we set the scale here on ZnO alone. On it the miss is 0.5 eV (15%) with a whole hole in either functional, which is no fresh test. Half a hole does as well on the oxides, but gives no separate first peak in the hydroxide. The heights weren't checked, and we found no measured spectrum of a film like these or of a defect.", "series": "O K edges: oxygen vacancies in amorphous Ga₂O₃", "cell": {"name": "cell 7, site 131", "atoms_with_no_defect": "Ga72 O108", "side_Å": 12.8, "film's_density_g/cm³": 5.26}, "charge": "+2", "metals_about_the_vacant_site_in_the_perfect_film": "Ga3", "atoms_within_4_Å_of_the_defect_or_described_below,_by_their_numbers_in_this_cell,_xyz_in_Å": "the vacant site: 0.00 0.00 0.00; O 159: 0.12 -1.54 -0.17; Ga 4: 1.36 -0.38 -1.03; Ga 19: -1.67 -1.04 0.36; O 77: 1.06 1.50 -0.95; O 158: -2.19 -0.36 -1.36; O 80: 0.05 0.30 2.75; Ga 39: 1.35 2.31 0.72; O 112: 2.46 0.93 1.36; O 132: -0.29 2.73 1.39; O 128: -1.35 -1.90 2.07; O 89: 1.18 -0.45 -2.86; Ga 25: 0.28 -2.75 1.74; Ga 37: 1.83 -0.08 2.77; O 149: -1.35 2.74 -1.30; O 133: 2.87 -1.50 -0.74; O 106: 1.91 -1.80 2.05; Ga 34: -2.44 1.38 -1.82; O 122: -3.22 -0.20 1.15; O 144: -2.31 -2.71 -0.43; Ga 11: 0.31 2.80 -2.27; Ga 43: -0.60 -3.47 -1.06; Ga 23: -1.57 -0.65 3.42; Ga 9: -0.26 -0.07 -3.95", "about_this_form": ["The film doesn't go back once this defect is undone, so its changes include a lasting rearrangement."], "O": "atom 159", "is": "the most changed O within 4 Å", "neighbours_(and_how_many_O_each_metal_has)": "Ga at 1.91 Å (4 O), Ga at 1.93 Å (5 O), Ga at 2.24 Å (5 O), Ga at 2.27 Å (5 O)", "from_the_defect_Å": 1.55, "in_the_perfect_film": "Ga at 1.83 Å (4 O), Ga at 1.85 Å (5 O), Ga at 1.89 Å (5 O)", "moved_from_there_Å": 1.11, "initial-state_shift_in_r²SCAN_eV": 0.44, "of_which_the_change_from_the_perfect_film_eV": 0.63, "absorption_in_the_perfect_film": {"cross-section_in_Mb_at_every_0.5_eV_from_528_eV": {"r²SCAN, whole hole": "0.00 0.00 0.00 0.00 0.00 0.00 0.00 0.01 0.02 0.08 0.23 0.52 0.90 1.02 0.84 0.79 0.84 0.89 0.92 0.89 0.79 0.75 0.76 0.66 0.64 0.63 0.58 0.58 0.60 0.54 0.44 0.37 0.37 0.42 0.45 0.49 0.53 0.53 0.53 0.53 0.49", "r²SCAN, half a hole": "0.00 0.00 0.00 0.00 0.00 0.00 0.00 0.02 0.05 0.11 0.21 0.42 0.67 0.76 0.73 0.77 0.91 1.00 1.06 1.06 0.90 0.90 0.86 0.76 0.77 0.75 0.70 0.73 0.80 0.74 0.54 0.45 0.48 0.50 0.52 0.57 0.61 0.64 0.65 0.62 0.55", "LAK, whole hole": "0.00 0.00 0.00 0.00 0.00 0.00 0.00 0.01 0.03 0.09 0.24 0.52 0.85 0.95 0.81 0.80 0.87 0.87 0.86 0.84 0.75 0.72 0.72 0.62 0.61 0.60 0.56 0.55 0.57 0.54 0.46 0.39 0.38 0.42 0.44 0.47 0.50 0.50 0.51 0.51 0.47"}, "peaks_in_eV_(and_Mb)": {"r²SCAN, whole hole": "534.4 (1.03), 537.0 (0.92), 547.0 (0.53)", "r²SCAN, half a hole": "534.4 (0.76), 537.2 (1.09), 542.1 (0.80), 546.8 (0.65)", "LAK, whole hole": "534.4 (0.96), 536.3 (0.88), 547.3 (0.52)"}, "edge_eV": {"r²SCAN, whole hole": 533.04, "r²SCAN, half a hole": 533.11, "LAK, whole hole": 533.02}, "mean_energy_eV": {"r²SCAN, whole hole": 539.58, "r²SCAN, half a hole": 539.99, "LAK, whole hole": 539.58}}, "absorption_with_the_defect": {"cross-section_in_Mb_at_every_0.5_eV_from_528_eV": {"r²SCAN, whole hole": "0.00 0.00 0.00 0.00 0.00 0.00 0.00 0.03 0.10 0.39 1.08 1.54 1.18 0.67 0.45 0.43 0.49 0.58 0.65 0.70 0.80 0.89 0.87 0.85 0.92 0.96 0.83 0.66 0.55 0.51 0.46 0.37 0.29 0.27 0.26 0.24 0.22 0.21 0.22 0.24 0.27", "r²SCAN, half a hole": "0.00 0.00 0.00 0.00 0.00 0.00 0.01 0.03 0.12 0.37 0.91 1.42 1.28 0.85 0.65 0.60 0.59 0.57 0.57 0.64 0.82 0.98 0.98 1.01 1.18 1.23 1.10 0.88 0.77 0.74 0.66 0.52 0.43 0.38 0.33 0.29 0.27 0.26 0.28 0.30 0.33", "LAK, whole hole": "0.00 0.00 0.00 0.00 0.00 0.00 0.01 0.04 0.15 0.50 1.17 1.43 1.02 0.60 0.43 0.43 0.50 0.58 0.63 0.66 0.75 0.83 0.84 0.82 0.87 0.91 0.80 0.65 0.53 0.50 0.46 0.39 0.30 0.27 0.26 0.24 0.22 0.21 0.22 0.24 0.27"}, "peaks_in_eV_(and_Mb)": {"r²SCAN, whole hole": "533.5 (1.54), 538.6 (0.89), 540.3 (0.96)", "r²SCAN, half a hole": "533.6 (1.46), 540.3 (1.24)", "LAK, whole hole": "533.4 (1.44), 540.4 (0.91)"}, "edge_eV": {"r²SCAN, whole hole": 532.33, "r²SCAN, half a hole": 532.33, "LAK, whole hole": 532.21}, "mean_energy_eV": {"r²SCAN, whole hole": 538.49, "r²SCAN, half a hole": 538.9, "LAK, whole hole": 538.47}}, "change_from_the_perfect_film_eV": {"edge": {"r²SCAN, whole hole": -0.71, "r²SCAN, half a hole": -0.79, "LAK, whole hole": -0.8}, "mean energy": {"r²SCAN, whole hole": -1.09, "r²SCAN, half a hole": -1.09, "LAK, whole hole": -1.1}}, "run_times": ["r²SCAN ground state, with core levels and field gradients, in VASP, 2 runs (179 to 180 atoms): 592 to 1,113 s each on 16 vCPUs (AMD EPYC).", "r²SCAN single point with a core hole, and its absorption at that density, in VASP, 2 runs (179 to 180 atoms): 2,168 to 3,096 s each on 16 vCPUs (AMD EPYC).", "r²SCAN single point with half a core hole, and its absorption at that density, in VASP, 2 runs (179 to 180 atoms): 1,996 to 2,107 s each on 16 vCPUs (AMD EPYC, Intel Xeon).", "LAK single point with a core hole, and its absorption at that density, in VASP, 2 runs (179 to 180 atoms): 1,779 to 3,702 s each on 16 vCPUs (Intel Xeon).", "LAK ground state, with core levels and field gradients, in VASP, 2 runs (179 to 180 atoms): 530 to 625 s each on 16 vCPUs (AMD EPYC, Intel Xeon)."]}